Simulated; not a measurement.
{"title": "HF adding across the Sn–N back bond (to *NH) of (*N)₂(*NH)SnF, with H₂O as the proton's relay, on β-Si₃N₄(0001) with 6.0 NH₂ and 6.0 NH per nm²", "sort": "addition across a back bond", "process": "chemical etching, by neutral molecules or atoms in a vacuum, with no ions, light or solvent", "equation": "(*N)₂(*NH)SnF + HF(g) + H₂O(g) → (*N)₂SnF₂···*NH₂ + H₂O(g)", "notation": "A star marks an atom that is bound to the rest of the solid, a dot a dangling bond, and (g) one molecule or atom in the gas.", "surface": "β-Si₃N₄(0001) with 6.0 NH₂ and 6.0 NH per nm². Sn took the place of the reacting Si atom. On the reacting Sn atom, F took the place of NH₂.", "molecules": ["HF, hydrogen fluoride", "H₂O, water"], "series": [{"series": "A molecule breaks one of a surface atom's bonds (the etchant: HF; the surface: β-Si₃N₄(0001) with 6.0 NH₂ and 6.0 NH per nm²; the site: 1; the bond: to *NH (a back bond); the atom's end groups: F; the atom's bonds to the solid: 3; the reacting element: Sn)", "what_changes": "the proton's relay", "here": "H₂O"}, {"series": "A molecule breaks one of a surface atom's bonds (the etchant: HF; the proton's relay: H₂O; the surface: β-Si₃N₄(0001) with 6.0 NH₂ and 6.0 NH per nm²; the site: 1; the bond: to *NH (a back bond); the atom's end groups: F; the atom's bonds to the solid: 3)", "what_changes": "the reacting element", "here": "Sn"}, {"series": "A molecule breaks one of a surface atom's bonds (the etchant: HF; the proton's relay: H₂O; the surface: β-Si₃N₄(0001) with 6.0 NH₂ and 6.0 NH per nm²; the site: 1; the atom's end groups at first: F; the reacting element: Sn; the kind of bond: one to the solid; the earlier steps' gas: HF)", "what_changes": "the number of earlier steps on that atom", "here": "0, (*N)₂(*NH)SnF, bond to *NH (a back bond)"}], "method": {"slab": "The slab was cut from the bulk crystal, with five atomic planes. Its lowest layers are held at the bulk's places, and their cut bonds are capped with H. Its top was annealed with the learned potential PET-MAD-S 1.6, and r²SCAN+rVV10 then chose among several forms. For this record DFT relaxed all but the 60 held atoms of the slab's 157 (SnSi₄₄N₆₈H₄₃F), in a periodic cell of 13.16 by 13.16 Å at 120° (1.50 nm²) that is 25 Å high. The cell's sides and the held atoms' places were set beforehand, with our DFT code, another plane-wave PAW code.", "dft": "Plane-wave PAW DFT in VASP 6.6.1, with a cutoff of 500 eV, the Γ point alone, Gaussian smearing of 0.01 eV and a dipole correction. Each gas is one molecule in a box, at the same cutoff. The PAW datasets are VASP's F_GW_new, H_GW, N_GW_new, O_GW_new, Si and Sn_d, whose projectors are applied in real space on slabs. Structures were converged on r²SCAN+rVV10's own forces, to 0.03 eV/Å unless a doubt says otherwise, by our optimiser, in which a learned potential only chooses the next point. Each energy is then a single point from a fresh start, with its total moment held at a whole number. Where a closed shell on a slab had orbitals that polarise easily, or a narrow gap, a start with opposed moments was tried too, and a triplet if that won, if the gap was narrow or, in r²SCAN+rVV10, if one atom had filled and empty levels close together. A molecule with a small gap was tried at other total moments. Other methods began from r²SCAN+rVV10's moments, and on a slab kept an open shell's total. The lowest state is given, and that search can miss a lower one. The values in HSE06-D3(BJ), rev-vdW-DF2 and RPBE are such single points on r²SCAN+rVV10's structures, and not those methods' own minima or saddles. RPBE has no dispersion term, so can put a state that dispersion binds, as it does a large adsorbed molecule, far too high. Short launches in RPBE start each run, seed its spins, and print the charges of r²SCAN+rVV10's orbitals, which they then hold still. Their energies and forces, of which VASP can warn, aren't used. HSE06's exact exchange is on VASP's coarser grid (PRECFOCK = Fast), which by an estimate puts about 1% of such cases off by 0.02 to 0.05 eV, or over 10% of a small value.", "search": "Paths were searched with the potential PET-MAD (PET-MAD-S 1.6, learned from r²SCAN without spin), with D3(BJ) added. From 1 choice of reacting atoms it relaxed 179 poses with the bonds half made, tried to climb from 26 of them to saddles, and drove the bonds from 16 other starts, and found 8 paths, repeats included. 4 of the lowest paths were then tried in DFT. Each saddle has a negative curvature in DFT, and was followed down on both sides. A lower path, or another reaction altogether, may exist. Any barrier between the gas and the path's start wasn't searched for in DFT. Beside those counts, a second search from 40 new starts, with another learned potential, offered DFT two further paths. The lowest product was also sought by a second search, from new starts. Adsorbed forms were then sought again, by 350 relaxations on PET-MAD, this time also keeping those in which a proton passes to a base. Some began on the nearby NH₂ groups, which was only tried for hydrogen halides. DFT relaxed 4 of the new forms, which gave the adsorbed complex. ", "zero_point_terms": "They are harmonic, from the vibrations of 15 atoms at and around the reacting bonds, with all the others held. DFT's are from central differences of 0.03 Å, which soften the turning of an X–H, so that a free H₂'s or HF's reads up to about 200i cm⁻¹. "}, "known_errors": ["Where 17 saddles from the same search were set against experiments, mostly for small molecules on silicon and metals, r²SCAN+rVV10's energy from the gas was off by 0.38 eV on average (70% of their mean size), and too low in 16. Against seven measured activation energies of eliminations from silanes, halodisilanes and germanes in the gas, r²SCAN+rVV10 with zero-point terms was off by 0.18 eV on average (8%), and missed our mark on the changes between like reactions (0.28 eV off, or about 100% of their mean size). On those molecules ωB97M-V (7%) and CCSD(T) (5%) met our marks. The highest step of one atom's removal didn't predict the measured activation energies of eight whole etches of Si and SiO₂, and missed our mark. Three of those, all by halogens or their atoms, had a stage for which no path to a stable product was found, and the other five were off by 0.8 eV on average (about 80%). These checks, and any counts of repeated searches, are from calculations in our DFT code, another code. The quickest 26 of 28 steps that were searched afresh in both codes had the same sort of outcome, though in one a search found only a part of the path. Their r²SCAN+rVV10 barriers and other energies differed by a mean 0.018 eV (under 2%), and by at most 0.05 eV but for two reaction energies (0.13 and 0.28 eV), whose searches probably found different products. The other 2 weren't compared.", "In a random 44 steps with a whole barrier, a harder search from another seed moved that by a mean 0.04 eV (3%), and lowered no highest saddle by over 0.05 eV, but in two it found only a barrier 0.3 or 0.5 eV (5 or 48%) higher. Of eight with a partial or stray path, it lowered one by 1.05 eV (75% of those barriers' mean). Of 11 with no barrier, it gave a saddle in one. ", "Energies are electronic ones, extrapolated to no smearing, with no zero-point, thermal or entropy terms and no spin–orbit coupling. They hold for this slab and coverage, and the slab's size wasn't varied for this case.", "A lower adsorbed form may still lie nearby. "], "doubts": ["The crystal's own narrow channels run straight through the slab, to its held back."], "reacting_bonds": {"mechanism_searched": "The reacting Sn atom gains F, and its N gains H. The proton goes by way of H₂O, which takes it and gives up one of its own. The learned potential found no product in which those two stay apart, so they may keep a dative bond (···).", "site_and_mechanism": "by a relay", "bonds_to_form": ["Sn85–F158", "O160–H159", "N99–H161"], "bonds_to_break": ["F158–H159", "O160–H161"], "bonds_free_to_break_or_stay": ["Sn85–N99"]}, "outcome": "Two saddles were found on the path. The step's largest rise is from the path's end to the products apart. On the way other bonds change, and later change back (in intermediate 1, N148–H161 formed). A proton is held on the way by the surface's own N, so the surface helps this path as a base or a relay would. The relay gives its proton to a neighbouring NH₂, which delivers it without the relay. In r²SCAN+rVV10 nearly all of the barrier is the molecules' move from the adsorbed complex to the path's start, which wasn't followed. ", "values": [{"quantity": "barrier", "definition": "The energy of saddle 1 less that of the adsorbed complex. It's the path's largest rise from a minimum to a later saddle. The path itself starts 0.32 eV above the latter, and no barrier between those two was calculated.", "eV": {"r²SCAN+rVV10": 0.33, "HSE06-D3(BJ)": 0.49, "rev-vdW-DF2": 0.39, "RPBE": 0.55}, "agreement": "The slab's 3 methods with dispersion span 0.16 eV, or 48% of r²SCAN+rVV10's value.", "zero_point_term_to_add_eV": {"r²SCAN+rVV10": -0.04}}, {"quantity": "saddle's energy from the gas", "definition": "The energy of saddle 1 less that of the reactants apart. It's negative where the saddle lies below the gas's level.", "eV": {"r²SCAN+rVV10": -1.19, "HSE06-D3(BJ)": -0.89, "rev-vdW-DF2": -0.98, "RPBE": -0.11}, "agreement": "The slab's 3 methods with dispersion agree on the sign, and span 0.30 eV, or 25% of r²SCAN+rVV10's value. RPBE, without dispersion, has the same sign as r²SCAN+rVV10.", "zero_point_term_to_add_eV": {"r²SCAN+rVV10": 0.13}}, {"quantity": "reverse barrier", "definition": "The energy of saddle 1 less that of the path's end. It's the largest such rise on the way back from the path's end.", "eV": {"r²SCAN+rVV10": 0.59, "HSE06-D3(BJ)": 0.63, "rev-vdW-DF2": 0.57, "RPBE": 0.73}, "agreement": "The slab's 3 methods with dispersion span 0.06 eV, or 10% of r²SCAN+rVV10's value.", "zero_point_term_to_add_eV": {"r²SCAN+rVV10": -0.1}}, {"quantity": "largest rise", "definition": "Each method's own largest rise from one state to a later one, between the reactants and the products, among the states that it calculated. In r²SCAN+rVV10 it's from the path's end to the products apart.", "eV": {"r²SCAN+rVV10": 0.49, "HSE06-D3(BJ)": 0.49, "rev-vdW-DF2": 0.46, "RPBE": 0.55}, "agreement": "The slab's 3 methods with dispersion span 0.03 eV, or 6% of r²SCAN+rVV10's value.", "zero_point_term_to_add_eV": {"r²SCAN+rVV10": -0.09}}, {"quantity": "adsorption energy", "definition": "The energy of the adsorbed complex less that of the reactants apart. It's negative where the gas binds, before it reacts. Only places near the reacting sites were searched.", "eV": {"r²SCAN+rVV10": -1.52, "HSE06-D3(BJ)": -1.38, "rev-vdW-DF2": -1.38, "RPBE": -0.66}, "agreement": "The slab's 3 methods with dispersion agree on the sign, and span 0.14 eV, or 9% of r²SCAN+rVV10's value. RPBE, without dispersion, has the same sign as r²SCAN+rVV10.", "zero_point_term_to_add_eV": {"r²SCAN+rVV10": 0.17}}, {"quantity": "reaction energy", "definition": "The energy of the products apart less that of the reactants apart. It's negative where the step releases energy. The surface after was relaxed from this path's end, and may not be in its lowest form.", "eV": {"r²SCAN+rVV10": -1.28, "HSE06-D3(BJ)": -1.05, "rev-vdW-DF2": -1.1, "RPBE": -0.61}, "agreement": "The slab's 3 methods with dispersion agree on the sign, and span 0.23 eV, or 18% of r²SCAN+rVV10's value. RPBE, without dispersion, has the same sign as r²SCAN+rVV10.", "zero_point_term_to_add_eV": {"r²SCAN+rVV10": 0.15}}, {"quantity": "reaction energy before anything leaves", "definition": "The energy of the path's end less that of the reactants apart.", "eV": {"r²SCAN+rVV10": -1.78, "HSE06-D3(BJ)": -1.51, "rev-vdW-DF2": -1.55, "RPBE": -0.84}, "agreement": "The slab's 3 methods with dispersion agree on the sign, and span 0.27 eV, or 15% of r²SCAN+rVV10's value. RPBE, without dispersion, has the same sign as r²SCAN+rVV10.", "zero_point_term_to_add_eV": {"r²SCAN+rVV10": 0.24}}, {"quantity": "desorption energy of what leaves", "definition": "The energy of the products apart less that of the path's end. It includes the surface's relaxation afterwards, and no barrier to it was searched for.", "eV": {"r²SCAN+rVV10": 0.49, "HSE06-D3(BJ)": 0.46, "rev-vdW-DF2": 0.46, "RPBE": 0.23}, "agreement": "The slab's 3 methods with dispersion agree on the sign, and span 0.03 eV, or 6% of r²SCAN+rVV10's value. RPBE, without dispersion, has the same sign as r²SCAN+rVV10.", "zero_point_term_to_add_eV": {"r²SCAN+rVV10": -0.09}}], "rate_constants": {"about": "log₁₀ of rates in s⁻¹ over one saddle at one site, by harmonic transition-state theory. Each takes its method's energies, and r²SCAN+rVV10's quantum vibrations of the atoms that the zero-point terms cover, with those under 50 cm⁻¹ raised to that. The spread is that of the methods with dispersion. It isn't the whole error, since tunnelling, other paths, anharmonic motion and the other atoms' entropy are left out. None is given where a barrier is too low for the theory, or from a molecule that the method binds by under 3kT. They haven't been checked against measurements, and aren't rates of growth or etching.", "tables": [{"of": "From the adsorbed complex over saddle 1. The molecule can desorb instead, so this doesn't rank gases by how readily they react. Another stretch of the step rises by more than this barrier, so the whole step can be slower.", "rates": [{"celsius": 25, "log10_per_second": {"r²SCAN+rVV10": 7.1, "HSE06-D3(BJ)": 4.4, "rev-vdW-DF2": 6.0, "RPBE": 3.3}, "spread_in_decades": 2.7}, {"celsius": 250, "log10_per_second": {"r²SCAN+rVV10": 9.1, "HSE06-D3(BJ)": 7.6, "rev-vdW-DF2": 8.5, "RPBE": 7.0}, "spread_in_decades": 1.5}, {"celsius": 600, "log10_per_second": {"r²SCAN+rVV10": 10.2, "HSE06-D3(BJ)": 9.2, "rev-vdW-DF2": 9.8, "RPBE": 8.9}, "spread_in_decades": 1.0}]}, {"of": "Backwards from the path's end over saddle 1. The molecule can desorb instead, so this doesn't rank gases by how readily they react.", "rates": [{"celsius": 25, "log10_per_second": {"r²SCAN+rVV10": 3.7, "HSE06-D3(BJ)": 3.1, "rev-vdW-DF2": 4.1, "RPBE": 1.4}, "spread_in_decades": 1.0}, {"celsius": 250, "log10_per_second": {"r²SCAN+rVV10": 7.2, "HSE06-D3(BJ)": 6.8, "rev-vdW-DF2": 7.4, "RPBE": 5.8}, "spread_in_decades": 0.6}, {"celsius": 600, "log10_per_second": {"r²SCAN+rVV10": 9.0, "HSE06-D3(BJ)": 8.7, "rev-vdW-DF2": 9.1, "RPBE": null}, "spread_in_decades": 0.4}]}]}, "notes": ["Where two minima follow each other on the path, the saddle between them wasn't located. They can differ in conformation or in bonding.", "No saddle was located between intermediate 1 and intermediate 2. But a chain of 22 DFT points joins them, in steps of at most 0.45 Å for an atom and 0.15 Å for a bond, and in r²SCAN+rVV10 its top lies at -1.56 eV, against -1.19 eV for saddle 1.", "A separate search over sites and conformers found no product of this equation alone that lies more than 0.05 eV below this path's."], "states": {"about": "All of these are r²SCAN+rVV10's, unless a key names another method. An atom's number is its place in the cell, and a bonded neighbour is any atom within about 1.3 times the sum of the covalent radii, which at a saddle can be a mere contact. Energies count from the surface before the step, with any arriving gas far away. An imaginary wavenumber is from DFT's curvature along a direction that the optimiser's model gave, so its size is roughly a lower limit. Stiff vibrations are the harmonic ones above 1300 cm⁻¹, of the atoms around the reacting bonds alone. A slab's gap and edges are those of the whole thin slab at its k-points, surface states and underside included, so they aren't the material's own. Where a molecule has no bound empty level, its LUMO is a state of its box. The dipole is the whole cell's, and is positive where its positive end is on top. Bader's charges are from VASP's smooth valence density, in basins that critic2 found, and in tests lay up to 0.23 e from those of our DFT code (about 6% of Si's, and 10% of H's). ", "in_order": [{"state": "the surface before the step", "is": "a minimum", "lengths_Å": {"Sn85–N99": 2.0}, "stiff_vibrations_per_cm": [1523, 3396, 3511, 3613], "bonded_neighbours_Å": {"Sn85": "F157 1.94, N79 2.00, N99 2.00, N94 2.00", "N99": "H132 1.02, Si72 1.71, Sn85 2.00"}, "bader_charges_e": {"Sn85": 2.28, "N99": -1.79}, "gap_eV": {"r²SCAN+rVV10": 3.62, "HSE06-D3(BJ)": 4.31}, "band_edges_from_the_vacuum_eV": {"r²SCAN+rVV10": {"highest_filled": -4.54, "lowest_empty": -0.92}, "HSE06-D3(BJ)": {"highest_filled": -5.14, "lowest_empty": -0.82}}, "dipole_e_Å": 0.5, "angles_deg": {"Sn85–N99–Si72": 124}}, {"state": "the first arriving gas", "is": "a molecule of HF", "lengths_Å": {"F158–H159": 0.92}, "stiff_vibrations_per_cm": [4055], "bonded_neighbours_Å": {"F158": "H159 0.92", "H159": "F158 0.92"}, "bader_charges_e": {"F158": -0.77, "H159": 0.77}, "homo_lumo_gap_eV": {"r²SCAN+rVV10": 9.72, "HSE06-D3(BJ)": 10.73}}, {"state": "the second arriving gas", "is": "a molecule of H₂O", "lengths_Å": {"O160–H161": 0.96}, "stiff_vibrations_per_cm": [1629, 3778, 3882], "bonded_neighbours_Å": {"O160": "H161 0.96, H162 0.96", "H161": "O160 0.96"}, "bader_charges_e": {"O160": -1.25, "H161": 0.62}, "homo_lumo_gap_eV": {"r²SCAN+rVV10": 7.19, "HSE06-D3(BJ)": 7.95}}, {"state": "the adsorbed complex", "is": "a minimum off the path, the lowest that was found with the gas whole, which may lie at another site", "energy_eV": -1.52, "lengths_Å": {"O160–H159": 3.92, "F158–H159": 1.04, "O160–H161": 0.98, "H159–N141": 1.45, "H162–F157": 1.76}, "stiff_vibrations_per_cm": [1547, 1662, 2035, 3389, 3459, 3523, 3597, 3611], "bonded_neighbours_Å": {"N141": "H147 1.02, H142 1.02, Si90 1.75", "F157": "Sn85 1.96", "F158": "H159 1.04", "H159": "F158 1.04", "O160": "H162 0.97, H161 0.98", "H161": "O160 0.98", "H162": "O160 0.97"}, "bader_charges_e": {"N141": -1.66, "F157": -0.75, "F158": -0.81, "H159": 0.69, "O160": -1.34, "H161": 0.64, "H162": 0.68, "sum over the atoms from the gas": -0.15}, "gap_eV": {"r²SCAN+rVV10": 3.55, "HSE06-D3(BJ)": 4.44}, "dipole_e_Å": -0.08}, {"state": "the path's start", "is": "a minimum", "energy_eV": -1.2, "lengths_Å": {"Sn85–F158": 2.64, "O160–H159": 1.45, "N99–H161": 2.99, "F158–H159": 1.0, "O160–H161": 0.99, "Sn85–N99": 2.0}}, {"state": "saddle 1", "is": "a saddle", "energy_eV": -1.19, "lengths_Å": {"Sn85–F158": 2.31, "O160–H159": 1.23, "N99–H161": 2.95, "F158–H159": 1.12, "O160–H161": 1.06, "Sn85–N99": 1.99}, "angles_deg": {"H159–F158–Sn85": 118, "N99–Sn85–F158": 79, "F158–H159–O160": 174, "H161–O160–H159": 99, "O160–H161–N99": 90, "Sn85–N99–H161": 96}, "bonded_neighbours_Å": {"Sn85": "F157 1.96, F158 2.31, N99 1.99, N94 2.02, N79 2.05", "N99": "H132 1.01, Si72 1.69, Sn85 1.99", "F158": "H159 1.12, Sn85 2.31", "H159": "F158 1.12, O160 1.23", "O160": "H162 0.98, H161 1.06, H159 1.23", "H161": "O160 1.06"}, "bader_charges_e": {"Sn85": 2.37, "N99": -1.73, "F158": -0.79, "H159": 0.7, "O160": -1.32, "H161": 0.64}, "gap_eV": {"r²SCAN+rVV10": 3.51, "HSE06-D3(BJ)": 4.28}, "dipole_e_Å": 0.4}, {"state": "intermediate 1", "is": "a minimum", "energy_eV": -1.71, "lengths_Å": {"Sn85–F158": 2.06, "O160–H159": 0.99, "N99–H161": 2.81, "F158–H159": 1.67, "O160–H161": 1.75, "Sn85–N99": 2.02}, "bonded_neighbours_Å": {"Sn85": "F157 1.99, F158 2.06, N99 2.02, N94 2.06, N79 2.07", "N99": "H132 1.01, Si72 1.69, Sn85 2.02", "F158": "Sn85 2.06", "H159": "O160 0.99", "O160": "H162 0.97, H159 0.99", "H161": "N148 1.05"}, "bader_charges_e": {"Sn85": 2.41, "N99": -1.78, "F158": -0.78, "H159": 0.69, "O160": -1.32, "H161": 0.55}, "gap_eV": {"r²SCAN+rVV10": 3.69, "HSE06-D3(BJ)": 4.35}, "dipole_e_Å": 0.33, "other_bonds_since_the_reactants": "N148–H161 formed"}, {"state": "intermediate 2", "is": "a minimum", "energy_eV": -1.68, "lengths_Å": {"Sn85–F158": 2.08, "O160–H159": 0.99, "N99–H161": 2.3, "F158–H159": 1.65, "O160–H161": 3.05, "Sn85–N99": 2.01}, "other_bonds_since_the_reactants": "N148–H161 formed"}, {"state": "saddle 2", "is": "a saddle", "energy_eV": -1.41, "lengths_Å": {"Sn85–F158": 2.05, "O160–H159": 0.98, "N99–H161": 1.37, "F158–H159": 1.72, "O160–H161": 3.38, "Sn85–N99": 2.08}, "angles_deg": {"H159–F158–Sn85": 104, "N99–Sn85–F158": 79, "F158–H159–O160": 163, "H161–O160–H159": 66, "O160–H161–N99": 115, "Sn85–N99–H161": 99}, "imaginary_wavenumber_per_cm": 1066, "bonded_neighbours_Å": {"Sn85": "F157 2.00, F158 2.05, N94 2.04, N79 2.06, N99 2.08", "N99": "H132 1.03, Si72 1.73, Sn85 2.08", "F158": "Sn85 2.05", "H159": "O160 0.98", "O160": "H162 0.96, H159 0.98", "H161": "N148 1.27"}, "bader_charges_e": {"Sn85": 2.39, "N99": -1.74, "F158": -0.77, "H159": 0.69, "O160": -1.33, "H161": 0.49}, "gap_eV": {"r²SCAN+rVV10": 3.54, "HSE06-D3(BJ)": 4.32}, "dipole_e_Å": 0.46, "other_bonds_since_the_reactants": "N148–H161 formed"}, {"state": "the path's end", "is": "a minimum", "energy_eV": -1.78, "lengths_Å": {"Sn85–F158": 2.03, "O160–H159": 0.98, "N99–H161": 1.04, "F158–H159": 1.78, "O160–H161": 3.85, "Sn85–N99": 2.14}, "bonded_neighbours_Å": {"Sn85": "F157 2.00, F158 2.03, N94 2.02, N79 2.05, N99 2.14", "N99": "H161 1.04, H132 1.04, Si72 1.76, Sn85 2.14", "F158": "Sn85 2.03", "H159": "O160 0.98", "O160": "H162 0.96, H159 0.98", "H161": "N99 1.04"}, "bader_charges_e": {"Sn85": 2.4, "N99": -1.7, "F158": -0.77, "H159": 0.68, "O160": -1.32, "H161": 0.5}, "gap_eV": {"r²SCAN+rVV10": 3.51, "HSE06-D3(BJ)": 4.33}, "dipole_e_Å": 0.41}, {"state": "the surface after the step", "is": "a minimum", "lengths_Å": {"Sn85–F158": 2.0, "N99–H161": 1.03, "Sn85–N99": 2.15}, "stiff_vibrations_per_cm": [1530, 1640, 3032, 3136, 3497, 3598], "bonded_neighbours_Å": {"Sn85": "F158 2.00, F157 2.00, N79 2.05, N94 2.05, N99 2.15", "N99": "H161 1.03, H132 1.04, Si72 1.76, Sn85 2.15", "F158": "Sn85 2.00", "H161": "N99 1.03"}, "bader_charges_e": {"Sn85": 2.4, "N99": -1.69, "F158": -0.76, "H161": 0.49}, "gap_eV": {"r²SCAN+rVV10": 3.67, "HSE06-D3(BJ)": 4.44}, "band_edges_from_the_vacuum_eV": {"r²SCAN+rVV10": {"highest_filled": -4.78, "lowest_empty": -1.11}, "HSE06-D3(BJ)": {"highest_filled": -5.38, "lowest_empty": -0.94}}, "dipole_e_Å": 0.31}, {"state": "the leaving gas", "is": "a molecule of H₂O", "lengths_Å": {"O160–H159": 0.96}, "stiff_vibrations_per_cm": [1637, 3785, 3887], "bonded_neighbours_Å": {"H159": "O160 0.96", "O160": "H159 0.96, H162 0.96"}, "bader_charges_e": {"H159": 0.61, "O160": -1.24}, "homo_lumo_gap_eV": {"r²SCAN+rVV10": 7.19, "HSE06-D3(BJ)": 7.96}}]}, "structures": {"about": "Positions in Å of the reacting groups and the atoms that hold them, with the vacuum along +z. The minima and saddles are r²SCAN+rVV10's. The slab is periodic in its plane, so two bonded atoms may be printed a cell apart.", "the path's start": "Si72 -1.18 2.40 11.56; N79 1.99 1.30 11.46; Sn85 1.63 2.06 13.31; N94 2.26 3.96 13.37; N99 -0.33 2.35 13.04; H132 -0.63 3.09 13.66; N148 0.12 5.28 14.47; F157 2.69 1.12 14.64; F158 0.63 2.30 15.74; H159 -0.25 2.77 15.86; O160 -1.52 3.47 15.84; H161 -1.19 4.19 15.24; H162 -2.05 2.85 15.30", "saddle 1": "Si72 -1.19 2.40 11.54; N79 1.99 1.32 11.49; Sn85 1.61 2.02 13.37; N94 2.26 3.94 13.38; N99 -0.31 2.35 13.00; H132 -0.75 2.94 13.69; N148 0.14 5.35 14.48; F157 2.87 1.08 14.56; F158 0.73 2.05 15.51; H159 -0.15 2.71 15.71; O160 -1.10 3.49 15.81; H161 -0.72 4.27 15.20; H162 -1.84 3.04 15.37", "saddle 2": "Si72 -1.21 2.45 11.55; N79 1.97 1.31 11.50; Sn85 1.57 1.93 13.42; N94 2.27 3.84 13.29; N99 -0.38 2.56 13.06; H132 -1.01 2.12 13.74; N148 0.02 4.85 14.28; F157 3.04 1.05 14.47; F158 0.69 1.53 15.23; H159 1.22 2.81 16.25; O160 1.45 3.70 16.60; H161 -0.33 3.76 13.73; H162 1.28 3.65 17.54", "the path's end": "Si72 -1.23 2.44 11.51; N79 1.96 1.30 11.51; Sn85 1.65 1.95 13.43; N94 2.25 3.88 13.30; N99 -0.39 2.49 13.05; H132 -0.99 1.96 13.71; N148 0.12 5.07 14.41; F157 3.09 1.03 14.48; F158 0.74 1.58 15.20; H159 1.46 2.83 16.24; O160 1.81 3.67 16.60; H161 -0.43 3.43 13.48; H162 1.71 3.58 17.56"}, "run_times": ["search for the lowest product with the learned potential PET-MAD and D3(BJ), 3 runs (159 to 162 atoms): 468 to 605 s each on 16 vCPUs (AMD EPYC).", "search for the step's paths with the learned potential PET-MAD and D3(BJ) (162 atoms): 8,068 s on 16 vCPUs (AMD EPYC).", "starts for a second search with the learned potential PET-MAD and D3(BJ) (162 atoms): 664 s on 8 vCPUs (AMD EPYC).", "searches for saddles and their ends with a learned potential, and not DFT (162 atoms): 85 s on one shared H100.", "single points on a second search's paths with the learned potential PET-MAD and D3(BJ) (162 atoms): 293 s on 4 vCPUs (AMD EPYC).", "first guesses at the step's saddles with the learned potential PET-MAD and D3(BJ) (159 atoms): 548 s on 16 vCPUs (AMD EPYC).", "relaxations with a learned potential, and not DFT (159 atoms): 24 s on one shared H100.", "checks of the proposed structures with the learned potential PET-MAD and D3(BJ) (159 atoms): 33 s on 8 vCPUs (AMD EPYC).", "search for adsorbed complexes with the learned potential PET-MAD and D3(BJ), 6 runs (162 atoms): 736 to 1,198 s each on 16 vCPUs (AMD EPYC, Intel Xeon).", "single points of a molecule or a capped cluster in HSE06-D3(BJ), ωB97M-V, r²SCAN+rVV10, in a triple-zeta basis, in PySCF, 2 runs (2 to 3 atoms): 10 to 12 s each on 8 vCPUs (AMD EPYC).", "CCSD(T) of a molecule or a capped cluster in a triple-zeta basis, with MP2 in a quadruple-zeta one, in PySCF, 2 runs (2 to 3 atoms): 6 to 10 s each on 8 vCPUs (AMD EPYC)."]}